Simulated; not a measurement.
{"formula": "C37H28O4", "space_group": "I-4", "property": "spin–orbit splittings at the band edges", "method": {"name": "r²SCAN with spin–orbit coupling", "program": "dft", "known_error": "In our tests on 11 semiconductors with no atom heavier than tellurium, r²SCAN's split-off energies were typically 5% under the measured ones (in Carrier and Wei, arXiv:cond-mat/0403409), while its gaps are usually too narrow, and its spin splittings have had only one test against measurement (Sakano et al., arXiv:1205.3005)."}, "notes": ["The bands, and so the gap, were made self-consistent with spin–orbit coupling, with no atom moved.", "Coordinates of k are in the reciprocal axes of the conventional cell.", "The remaining notes are on the crystal's structure and ground state.", "In a crystal of molecules, the gap in r²SCAN+rVV10 was typically 35 to 45% narrower than by G₀W₀ in our tests."], "structure": {"cell": {"a": 12.924, "c": 8.466}, "sites": [["C", "2a", 0, 0, 0], ["C", "8g", 0.0244, 0.3234, 0.1485], ["C", "8g", 0.0119, 0.9042, 0.8961], ["C", "8g", 0.0152, 0.2633, 0.6881], ["C", "8g", 0.0364, 0.3487, 0.5946], ["C", "8g", 0.0522, 0.6542, 0.0742], ["C", "8g", 0.0891, 0.1852, 0.7036], ["C", "8g", 0.1311, 0.3581, 0.5152], ["C", "8g", 0.1826, 0.1915, 0.6205], ["C", "8g", 0.2035, 0.2771, 0.5281], ["H", "8g", 0.0213, 0.591, 0.5822], ["H", "8g", 0.017, 0.8345, 0.9685], ["H", "8g", 0.0583, 0.7412, 0.7487], ["H", "8g", 0.0905, 0.305, 0.2179], ["H", "8g", 0.0817, 0.9116, 0.8236], ["H", "8g", 0.1287, 0.7623, 0.3682], ["H", "8g", 0.2174, 0.7765, 0.0346], ["O", "8g", 0.0776, 0.1011, 0.7968]], "relaxed_in": "r²SCAN+rVV10", "starting_structure": "a measured one from the Crystallography Open Database"}, "values": {"r²SCAN_gap_without_the_coupling_eV": 3.57, "r²SCAN_gap_with_the_coupling_eV": 3.57, "valence_top_at": "near k = (0.04, 0, 0.62)", "conduction_bottom_at": "zone-boundary point k = (1, 0, 0)", "valence_spin_splitting_meV": 0, "conduction_spin_splitting_meV": 0, "conduction_spin_splitting_coefficient_α_eV_Å": "under 0.05"}, "ground_state": {"method": "r²SCAN+rVV10", "program": "dft", "energy_above_hull_meV_per_atom": 323, "magnetic_order": "none"}, "notes_on_the_results": {"notes": ["Without the coupling, neither edge is a threefold level that lies clear of the other bands, so no split-off energy is given.", "Spins at the valence edge: the band's two branches lie within 1 meV of each other. The edge is a valley away from the k-points at which time reversal makes them meet, so it has no linear coefficient.", "Spins at the conduction edge: the band's two branches lie within 1 meV of each other. Near the zone-boundary point k = (1, 0, 0) they have no splitting that is linear in k, or one with a coefficient under 0.05 eV Å.", "The remaining notes are on the crystal's structure and ground state.", "Its volume ends 7% smaller than in the measured structure from which it began. The calculation leaves out thermal and zero-point expansion."]}, "run_times": {"this_property": ["r²SCAN single point, 2 runs (69 atoms): 9 s (3×3×3 k-mesh) and 14 s (48 k-points) on 16 vCPUs (AMD EPYC).", "r²SCAN single point with band energies, 2 runs (69 atoms, 3×3×3 k-mesh): 12 s (bands at 9 k-points) and 24 s (bands at 27 k-points) on 16 vCPUs (AMD EPYC).", "r²SCAN+SOC single point with band energies (69 atoms, 3×3×3 k-mesh, with a search for the band edges over many further k-points): 95 s on 16 vCPUs (AMD EPYC).", "Together these used 41 vCPU-minutes."]}}